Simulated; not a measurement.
{"formula": "NaOH", "space_group": "P2_1/m", "property": "surface energy and band edges", "of": {"face": "(1 1 -1)", "termination": "O, with NaH at 0.16 Å beneath it as cut"}, "method": {"name": "r²SCAN+rVV10 on a slab, with HSE06 for the band edges that are marked so", "program": "dft", "known_error": "In our tests on ten faces, ionisation energies were on average 0.4 eV off in HSE06 and 0.8 in r²SCAN, and up to 1.1 and 1.7 too low (MgO), and seven faces' affinities 0.3 and 0.4 eV off on average, and up to 0.9 and 1.2; the surface energy is untested."}, "notes": ["The band edges are the crystal's own, and leave out the face's states in the gap.", "The slab is bare and stoichiometric. A learned potential (PET-OMat) chose its cut and starting positions, from which r²SCAN+rVV10 relaxed it, with its middle held. A reconstruction may have been missed.", "The remaining notes are on the crystal's structure and ground state.", "The gap in r²SCAN+rVV10 is typically 20 to 30% too narrow, by our tests."], "caution": "Some of these results are doubtful; see the notes after them.", "values": {"surface_energy_J_per_m2": 0.31, "ionisation_energy_eV": 4.1, "electron_affinity_eV": -0.13, "ionisation_energy_hse06_eV": 4.86, "electron_affinity_hse06_eV": -0.51, "gap_at_face_eV": 3.16, "empty_surface_states_below_conduction_bottom_eV": 1.07, "tensile_surface_stress_averaged_over_directions_N_per_m": 0.8, "outer_atoms_move_out_from_slab_middle_A": {"O": -0.04}}, "structure": {"cell": {"a": 3.328, "b": 3.47, "c": 5.14, "beta": 101.31}, "sites": [["Na", "2e", 0.1919, 0.25, 0.301], ["O", "2e", 0.2914, 0.25, 0.758], ["H", "2e", 0.5072, 0.25, 0.9131]], "relaxed_in": "r²SCAN+rVV10", "starting_structure": "a calculated one from the Materials Project", "slab": {"atoms": 48, "thickness_A": 18.2, "surface_cell": {"a": 4.81, "b": 5.55, "gamma": 73.2}}}, "ground_state": {"method": "r²SCAN+rVV10", "program": "dft", "energy_above_hull_meV_per_atom": 10, "magnetic_order": "none"}, "notes_on_the_results": {"notes": ["Relaxing moves H atoms by up to 1.3 Å, so the values are of a face that has rearranged, and may no longer end as it was cut.", "The lowest of the face's empty states lies only 0.93 eV under the vacuum level, and so may reach well outside the face.", "The cut breaks 15.7 Na–O (2.34 to 2.50 Å) bonds per nm², besides 7.8 Na–O (2.87 Å) contacts, for the two new faces together.", "The remaining notes are on the crystal's structure and ground state.", "The crystal lies 10 meV per atom above another structure of this formula, one from the Materials Project in space group Pbcm."]}, "run_times": {"this_property": ["The learned potential PET-OMat, first guess at the structure, which DFT may not use (6 atoms): 8 s on 4 vCPUs (AMD EPYC).", "The learned potential PET-OMat, screening and relaxations of candidate slabs, 3 runs (at most 128 atoms): from 82 s (1 face) to 4.0 min (12 faces) on 16 vCPUs (AMD EPYC), summing to 6.8 min.", "r²SCAN+rVV10 relaxation in a fixed cell, 6 runs (cell with vacuum): from 9 s (24 atoms, 25 k-points, 2 steps) to 22 s (30 atoms, 12 k-points, 6 steps) on 16 vCPUs, summing to 97 s.", "r²SCAN+rVV10 single point, 7 runs: from 8 s (6 atoms, 210 k-points) to 21 s (18 atoms, 42 k-points, cell with vacuum) on 4 vCPUs (Intel Xeon), summing to 88 s.", "r²SCAN+rVV10 single point, 5 runs (cell with vacuum): from 9 s (24 atoms, 42 k-points) to 18 s (48 atoms, 20 k-points) on 16 vCPUs (Intel Xeon), summing to 63 s.", "r²SCAN+rVV10 single point with band energies, 3 runs (cell with vacuum): from 14 s (24 atoms, 42 k-points, bands at 49 k-points) to 39 s (48 atoms, 20 k-points, bands at 38 k-points) on 16 vCPUs (Intel Xeon), summing to 91 s.", "r²SCAN+rVV10 single point with band energies, 2 runs (6 atoms, bands at 1 k-point): 7 s (90 k-points) and 7 s (120 k-points) on 4 vCPUs (Intel Xeon).", "HSE06 single point with band energies (6 atoms, 90 k-points, bands at 1 k-point): 5 s on 16 vCPUs (Intel Xeon).", "HSE06 single point, 3 runs (cell with vacuum): from 9 s (18 atoms, 16 k-points) to 15 s (30 atoms, 9 k-points) on 16 vCPUs, summing to 36 s.", "Together these used 3.2 vCPU-hours.", "These runs were for 3 cuts of its faces together."]}}